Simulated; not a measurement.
{"material": "amorphous Sr₀.₆Ti₀.₄O₁.₀₂N₀.₂₅ on 4H-SiC", "family": "amorphous insulators on GaN and silicon carbide", "design": {"channel": "4H-SiC", "host": "Sr", "guest": "Ti", "share": 0.4, "nitrogen": 0.2}, "what": "one cell of amorphous Sr₀.₆Ti₀.₄O₁.₀₂N₀.₂₅", "formula": "Sr27Ti18N12O45", "method": "Quenched from the melt with the learned potential PET-MAD, which also gave the vibrations, and relaxed with its cell in r²SCAN (our DFT code). The gap with vibrations is from one snapshot, so its difference from the gap at rest is noisy. A gap is at Γ. It passes over one filled level for every 20 anions, and up to as many empty ones that are spread over fewer than ten atoms. The optical permittivity is from r²SCAN in VASP.", "check_against_measurements": {"summary": "Barriers for holes were compared with 18 photoemission values from three groups, mostly of simple oxides on GaN. A change of insulator within one group's values was 0.63 eV off, against 1.03 eV for predicting no change, but among the metal oxides alone it was hardly better than predicting no change. Barriers for electrons failed the same check (1.6 eV off, no better than no change), and oxynitrides, the interface's own dipole and the other properties are unchecked.", "properties": {"barrier for holes": {"bar": "missed, with an error in a change of 0.63 eV, where 0.5 was allowed and predicting no change gives 1.03", "least_change_taken_as_resolved": "0.65 eV"}}, "failed": {"barrier for electrons": "an error in a change of 1.63 eV, against a bar of 0.50 and 1.60 for predicting no change"}}, "known_limit": "Against 12 measured cases on GaN and SiC, ten of this method's conduction edges were within about 0.8 eV, as often high as low. MgO's was about 3 eV too low, and that of an oxide of Al and Ti 1.5 eV too high. So a change in the barrier for electrons between insulators was no better than predicting none.", "caveats": ["By our own rule, a cell is partly crystallised if its cations' strongest Bragg peak is over half a perfect crystal's. Glassy ones have 0.15 to 0.4 of it, and some lie between.", "The hybrid's gaps of these glasses can miss those of real films by about 2 eV either way. Silica's is 9.9 eV against a measured 8.9 (Afanas'ev and Stesmans, 2000), and MgO's barriers on GaN are 2.3 eV for holes and 0.1 for electrons, against a measured 1.2 and 2.8 (Supardan and colleagues, 2019)."], "quench_ps": 13.8, "partly_crystallised": false, "density_g_cm3": 3.839, "optical_permittivity_zz": 3.577, "gap_ev": {"r2scan": 3.11, "hse06": 4.003, "dielectric_dependent_pbe0": 4.966, "dielectric_dependent_pbe0_with_vibrations": 4.738}, "cations": {"Sr": {"anions_around": 6.111, "median_bond_angstrom": 2.583}, "Ti": {"anions_around": 4.111, "median_bond_angstrom": 1.868}}, "largest_force_left_ev_angstrom": 0.051, "structure_from_learned_potential": {"lattice_angstrom": [[12.136, 0.0, 0.0], [0.0, 12.136, 0.0], [0.0, 0.0, 12.136]], "sites_fractional": [["Sr", 0.9103, 0.6723, 0.0842], ["Sr", 0.5987, 0.859, 0.4608], ["O", 0.3939, 0.5527, 0.2669], ["Ti", 0.9484, 0.1363, 0.8022], ["Sr", 0.5457, 0.5779, 0.6188], ["O", 0.6219, 0.6289, 0.8323], ["O", 0.3525, 0.7543, 0.7873], ["Sr", 0.178, 0.6564, 0.1783], ["O", 0.2131, 0.3579, 0.633], ["O", 0.0378, 0.5228, 0.0855], ["Sr", 0.8289, 0.6693, 0.7333], ["N", 0.1071, 0.3099, 0.9951], ["O", 0.5631, 0.4181, 0.4687], ["Ti", 0.3221, 0.691, 0.9249], ["Ti", 0.3354, 0.8129, 0.6397], ["Sr", 0.3059, 0.9543, 0.863], ["Ti", 0.4504, 0.0466, 0.6575], ["Ti", 0.5755, 0.3364, 0.1017], ["O", 0.1024, 0.3527, 0.2541], ["N", 0.442, 0.2743, 0.0278], ["Sr", 0.5937, 0.8348, 0.8959], ["O", 0.5635, 0.8158, 0.2675], ["O", 0.095, 0.6669, 0.7845], ["O", 0.0884, 0.1307, 0.1608], ["N", 0.9073, 0.601, 0.5169], ["Ti", 0.6693, 0.4198, 0.3582], ["O", 0.6954, 0.6989, 0.5626], ["N", 0.9947, 0.3381, 0.5107], ["Sr", 0.3309, 0.7023, 0.3971], ["O", 0.7105, 0.569, 0.3425], ["Sr", 0.8325, 0.1159, 0.0969], ["Sr", 0.7404, 0.8541, 0.1874], ["N", 0.5639, 0.3843, 0.2525], ["Sr", 0.4741, 0.4617, 0.8893], ["Sr", 0.4161, 0.3219, 0.5912], ["O", 0.5098, 0.04, 0.5208], ["O", 0.3648, 0.0925, 0.1837], ["O", 0.9027, 0.3124, 0.1335], ["N", 0.8172, 0.8028, 0.3855], ["Ti", 0.9077, 0.4561, 0.5748], ["Sr", 0.2746, 0.2704, 0.2057], ["O", 0.408, 0.1743, 0.7354], ["O", 0.7552, 0.0181, 0.4772], ["O", 0.2485, 0.1176, 0.9688], ["Sr", 0.0398, 0.7362, 0.4238], ["Ti", 0.0366, 0.3763, 0.1209], ["O", 0.763, 0.3067, 0.3733], ["O", 0.762, 0.9516, 0.9963], ["O", 0.7624, 0.8533, 0.7903], ["Ti", 0.0675, 0.3187, 0.6436], ["Sr", 0.0625, 0.504, 0.8888], ["O", 0.7623, 0.4354, 0.6267], ["Sr", 0.4134, 0.889, 0.1664], ["Sr", 0.0976, 0.9382, 0.2363], ["O", 0.2586, 0.8267, 0.2553], ["O", 0.1634, 0.6085, 0.3639], ["Sr", 0.5808, 0.1596, 0.876], ["O", 0.8583, 0.0146, 0.2633], ["N", 0.9958, 0.4396, 0.7027], ["Sr", 0.1686, 0.4335, 0.4237], ["O", 0.4099, 0.4663, 0.7147], ["O", 0.8366, 0.5492, 0.9165], ["O", 0.6744, 0.2318, 0.0562], ["O", 0.2825, 0.5497, 0.9111], ["O", 0.6328, 0.213, 0.623], ["O", 0.9173, 0.0009, 0.7454], ["O", 0.3712, 0.5211, 0.4892], ["Sr", 0.7315, 0.0263, 0.6704], ["Ti", 0.865, 0.9481, 0.3996], ["Sr", 0.6272, 0.1684, 0.4291], ["Ti", 0.7162, 0.3079, 0.7009], ["O", 0.2052, 0.7745, 0.9773], ["N", 0.6267, 0.4689, 0.0324], ["O", 0.2165, 0.7621, 0.5685], ["Ti", 0.784, 0.6628, 0.4487], ["N", 0.9462, 0.7983, 0.9223], ["O", 0.4353, 0.7229, 0.0156], ["O", 0.7041, 0.7016, 0.0546], ["O", 0.0116, 0.9514, 0.4433], ["O", 0.0125, 0.7672, 0.2141], ["Sr", 0.5627, 0.6196, 0.1862], ["Sr", 0.2595, 0.2716, 0.8272], ["Sr", 0.944, 0.2421, 0.3323], ["Ti", 0.0982, 0.156, 0.0162], ["N", 0.3215, 0.9632, 0.6556], ["O", 0.3445, 0.3295, 0.376], ["O", 0.0789, 0.181, 0.7259], ["O", 0.5485, 0.9875, 0.7572], ["N", 0.815, 0.2125, 0.7806], ["O", 0.6322, 0.3494, 0.8151], ["Sr", 0.8026, 0.3501, 0.9518], ["Sr", 0.2418, 0.5624, 0.6716], ["N", 0.9718, 0.0943, 0.9474], ["O", 0.1296, 0.9084, 0.797], ["Sr", 0.1063, 0.9859, 0.6228], ["Ti", 0.6954, 0.5864, 0.9557], ["Ti", 0.0889, 0.7879, 0.8676], ["Ti", 0.8619, 0.9167, 0.8848], ["Ti", 0.3884, 0.128, 0.045], ["Ti", 0.4319, 0.4497, 0.3686], ["O", 0.4663, 0.014, 0.987], ["O", 0.4506, 0.7622, 0.5595]]}, "structure_after_r2scan": {"lattice_angstrom": [[12.377, 0.229, -0.252], [0.229, 11.875, 0.13], [-0.252, 0.13, 12.123]], "sites_fractional": [["Sr", 0.9026, 0.686, 0.1142], ["Sr", 0.5771, 0.8624, 0.4504], ["O", 0.3936, 0.5569, 0.2666], ["Ti", 0.9426, 0.1297, 0.7912], ["Sr", 0.5366, 0.5712, 0.6075], ["O", 0.6261, 0.6194, 0.8318], ["O", 0.365, 0.7611, 0.7961], ["Sr", 0.1781, 0.6606, 0.1861], ["O", 0.2158, 0.3507, 0.6388], ["O", 0.0352, 0.5387, 0.1014], ["Sr", 0.7956, 0.6451, 0.7179], ["N", 0.1294, 0.3325, 0.0197], ["O", 0.5671, 0.4224, 0.4635], ["Ti", 0.3139, 0.6841, 0.9218], ["Ti", 0.3353, 0.8106, 0.6453], ["Sr", 0.3054, 0.9788, 0.8548], ["Ti", 0.4445, 0.0463, 0.6529], ["Ti", 0.5917, 0.3299, 0.0977], ["O", 0.105, 0.3457, 0.2662], ["N", 0.4628, 0.2761, 0.0143], ["Sr", 0.57, 0.8182, 0.8779], ["O", 0.5459, 0.8172, 0.2555], ["O", 0.1463, 0.6822, 0.8175], ["O", 0.0941, 0.1229, 0.1494], ["N", 0.8959, 0.6053, 0.5169], ["Ti", 0.6695, 0.4164, 0.3554], ["O", 0.6795, 0.6963, 0.5422], ["N", 0.001, 0.346, 0.5125], ["Sr", 0.324, 0.7, 0.4048], ["O", 0.7137, 0.5634, 0.3286], ["Sr", 0.8624, 0.1127, 0.0902], ["Sr", 0.7045, 0.879, 0.1732], ["N", 0.5668, 0.3743, 0.2491], ["Sr", 0.4916, 0.4792, 0.8865], ["Sr", 0.4155, 0.3148, 0.5926], ["O", 0.4908, 0.0518, 0.5139], ["O", 0.3895, 0.0947, 0.1815], ["O", 0.9115, 0.3199, 0.1353], ["N", 0.8047, 0.799, 0.3604], ["Ti", 0.9099, 0.4579, 0.5785], ["Sr", 0.2736, 0.262, 0.2047], ["O", 0.407, 0.1684, 0.7417], ["O", 0.7339, 0.0036, 0.4708], ["O", 0.2638, 0.1387, 0.9724], ["Sr", 0.0303, 0.7285, 0.4269], ["Ti", 0.0403, 0.3872, 0.1331], ["O", 0.7616, 0.2997, 0.3852], ["O", 0.7789, 0.9551, 0.9914], ["O", 0.7492, 0.827, 0.7928], ["Ti", 0.0736, 0.3148, 0.6471], ["Sr", 0.0459, 0.5291, 0.8986], ["O", 0.7678, 0.4389, 0.6303], ["Sr", 0.3888, 0.8808, 0.1512], ["Sr", 0.0974, 0.9458, 0.2601], ["O", 0.256, 0.8331, 0.2671], ["O", 0.1625, 0.6051, 0.374], ["Sr", 0.5873, 0.1548, 0.8708], ["O", 0.8446, 0.0253, 0.2653], ["N", 0.0047, 0.4431, 0.7068], ["Sr", 0.1799, 0.4235, 0.43], ["O", 0.4091, 0.4615, 0.716], ["O", 0.8401, 0.544, 0.9197], ["O", 0.6909, 0.2229, 0.0547], ["O", 0.2918, 0.5349, 0.9065], ["O", 0.6218, 0.2141, 0.6139], ["O", 0.9036, 0.9815, 0.767], ["O", 0.3741, 0.5112, 0.487], ["Sr", 0.7267, 0.0191, 0.6655], ["Ti", 0.8481, 0.9441, 0.3942], ["Sr", 0.6123, 0.1697, 0.4184], ["Ti", 0.7095, 0.3066, 0.6901], ["O", 0.2226, 0.7853, 0.9999], ["N", 0.6423, 0.4659, 0.0341], ["O", 0.2126, 0.7608, 0.581], ["Ti", 0.7734, 0.663, 0.4349], ["N", 0.9585, 0.7796, 0.9316], ["O", 0.4353, 0.6959, 0.0076], ["O", 0.699, 0.7098, 0.0523], ["O", 0.9907, 0.9432, 0.451], ["O", 0.0225, 0.7758, 0.2261], ["Sr", 0.5578, 0.6188, 0.1783], ["Sr", 0.2929, 0.3157, 0.8525], ["Sr", 0.9384, 0.2493, 0.3378], ["Ti", 0.1117, 0.1772, 0.0118], ["N", 0.3161, 0.964, 0.6516], ["O", 0.3537, 0.3213, 0.3723], ["O", 0.0543, 0.1625, 0.696], ["O", 0.5506, 0.9796, 0.7445], ["N", 0.8091, 0.2035, 0.7608], ["O", 0.6353, 0.3478, 0.8073], ["Sr", 0.8127, 0.339, 0.9418], ["Sr", 0.2374, 0.5588, 0.6776], ["N", 0.9802, 0.1582, 0.9347], ["O", 0.1257, 0.9293, 0.8201], ["Sr", 0.1028, 0.9674, 0.6254], ["Ti", 0.7055, 0.5865, 0.9614], ["Ti", 0.1013, 0.8022, 0.8936], ["Ti", 0.8515, 0.8868, 0.8811], ["Ti", 0.4064, 0.1314, 0.0422], ["Ti", 0.4346, 0.4452, 0.3648], ["O", 0.4718, 0.008, 0.9813], ["O", 0.4447, 0.7606, 0.5616]]}, "run_times": ["r²SCAN and HSE06 on the channel's crystal in our DFT code (8 atoms): 8 s on 16 vCPUs (Intel Xeon).", "melt, quench and vibrations of the glass with PET-MAD, 6 runs (102 atoms): 1,226 to 2,129 s each on 4 vCPUs (AMD EPYC, Intel Xeon).", "r²SCAN relaxation of the glass in our DFT code, 6 runs (102 atoms): 245 to 1,221 s each on 16 vCPUs (Intel Xeon).", "levels of the glass in our DFT code, once with HSE06 and twice with dielectric-dependent PBE0, 6 runs (102 atoms): 461 to 1,799 s each on 16 vCPUs (Intel Xeon).", "melt and quench of the insulator on the channel with PET-MAD, 10 runs (281 atoms): 796 to 1,442 s each on 16 vCPUs (AMD EPYC, Intel Xeon).", "r²SCAN relaxation of the stack in our DFT code, 10 runs (377 atoms): 291 to 972 s each on 16 vCPUs (Intel Xeon)."]}